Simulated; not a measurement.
{"formula": "Y4CuC2S", "space_group": "P-6m2", "property": "electric field gradients and quadrupole couplings", "method": {"name": "r²SCAN", "program": "dft", "known_error": "In our tests on 74 crystals, 83 quadrupole couplings of various elements lay typically 10% from the measured ones, and within 25% four times in five, though small ones can be far off."}, "notes": ["The gradients are for atoms at rest. Vzz is the tensor's principal value of largest size. A coupling is the size of eQVzz/h, for the isotope's tabulated quadrupole moment Q (Stone, IAEA, INDC(NDS)-0833, 2021). A site's number counts its element's sites in the structure's order."], "caution": "Some of these results are doubtful; see the notes after them.", "structure": {"cell": {"a": 3.691, "c": 13.155}, "sites": [["Y", "2g", 0, 0, 0.3573], ["Y", "2h", "1/3", "2/3", 0.1538], ["Cu", "1a", 0, 0, 0], ["C", "2i", "2/3", "1/3", 0.2544], ["S", "1d", "1/3", "2/3", 0.5]], "relaxed_in": "r²SCAN", "starting_structure": "a calculated one from the Open Quantum Materials Database"}, "values": {"sites": {"Y1": {"Vzz_1e21_V_per_m2": -0.01}, "Y2": {"Vzz_1e21_V_per_m2": 1.05, "asymmetry": 0.0}, "Cu": {"Vzz_1e21_V_per_m2": 7.07, "asymmetry": 0.0, "Vzz_axis": "along c", "isotope": "63Cu", "quadrupole_coupling_size_MHz": 37.6, "highest_NQR_line_MHz": 18.8}, "C": {"Vzz_1e21_V_per_m2": 0.48, "asymmetry": 0.0}, "S": {"Vzz_1e21_V_per_m2": 1.85, "asymmetry": 0.0, "isotope": "33S", "quadrupole_coupling_size_MHz": 3.1, "highest_NQR_line_MHz": 1.55}}}, "ground_state": {"method": "r²SCAN", "program": "dft", "energy_above_hull_meV_per_atom": 88, "magnetic_order": "none"}, "notes_on_the_results": {"notes": ["By Löwdin's projections, Cu's d orbitals hold 9.76 electrons, and dxy + dx²−y² − (dxz + dyz)/2 − dz² is +0.01, with z along the axis of Vzz. These counts move charge from anions to cations, so they compare only between sites with like neighbours, and to about 0.03 electron. A positive imbalance makes Vzz more positive, but uneven p orbitals, which aren't counted, often outweigh it.", "At Y1, Y2, C and S, a coarser mesh of k-points may change the gradient by up to a quarter, or by 0.04 × 10²¹ V/m² where it is small.", "At Y1 the asymmetry comes out as 0.00. Only Vzz is given as a value, and it shows only that the gradient is near zero, since in a metal so small a one may be mostly the k-mesh's noise."]}, "run_times": {"this_property": ["r²SCAN single point with electric field gradients (8 atoms, 3,388 k-points): 13 s on 16 vCPUs (AMD EPYC).", "r²SCAN single point with electric field gradients (8 atoms, 1,445 k-points): 20 s on 4 vCPUs (AMD EPYC).", "r²SCAN single point (8 atoms, 784 k-points): 21 s on 4 vCPUs (AMD EPYC).", "Together these used 6.2 vCPU-minutes."]}}